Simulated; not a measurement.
{"formula": "Y3Hf3Rh9Si2", "space_group": "P-62m", "property": "optical response and colour of a metal", "method": {"name": "r²SCAN", "program": "dft", "known_error": "In our tests on 21 metals, its reflectance near 633 nm missed the measured one by 4 percentage points in the median, but by 19 to 28 in copper, TiN and AuAl₂, and in an earlier test by 38 in VN."}, "notes": ["The spectrum is that of independent particles, without local fields or spin–orbit coupling. The free electrons' damping isn't calculated, but taken as 0.1 eV. The transitions between bands are smeared by 0.1 eV, and their lifetimes, which would smooth peaks and dips, are left out.", "A reflectance is a flat surface's at normal incidence, and the colour is that of its mirror reflection in daylight. They and ε are means over polarisations. The film is free-standing and has that mean ε, and the sunlight is AM1.5G. The sphere is far smaller than the wavelength, and a value for a range is a mean over photon energy.", "The lowest plasmon is taken as the first energy at which ε₁ rises through zero with an ε₂ under 2, or under 5 if that zero is sharp. The strongest peak of energy loss can lie far higher. Over 8 eV ε₁ often grazes zero, so the plasmon can be many eV wide, and another zero could have counted. Its energy hasn't been tested against measurement."], "values": {"unscreened_plasma_energy_of_free_electrons_eV": 3.21, "least_unscreened_plasma_energy_over_polarisations_eV": 1.62, "polarisation_of_plasmon_and_onset": "along c", "lowest_plasmon_eV": 12.8, "interband_onset_eV": null, "reflectance_percent": {"450 nm": 41, "550 nm": 47, "633 nm": 57, "650 nm": 58}, "permittivity_at_633_nm": {"ε1": -3.1, "ε2": 17}, "interband_ε2": {"0.5 eV": 66, "0.75 eV": 42, "1 eV": 32, "1.25 eV": 28, "1.5 eV": 27, "2 eV": 15, "3 eV": 13, "5 eV": 13}, "plasmonic_quality_−ε1/ε2_at_633_nm": 0.19, "colour_CIELAB": {"L*": 75, "a*": 5, "b*": 7, "C*": 9}, "sunlight_absorbed_by_an_opaque_piece_percent": 44, "daylight_through_a_10_nm_film_percent": 33, "width_of_hyperbolic_range_eV": 0.0, "absorption_of_a_small_sphere_in_water_um2_per_um3": {"400 to 700 nm": 16, "700 to 1350 nm": 4.8}, "mean_interband_ε2_from_800_to_2500_nm": 37}, "structure": {"cell": {"a": 9.847, "c": 3.462}, "sites": [["Y", "3f", 0.4096, 0, 0], ["Hf", "3f", 0.7688, 0, 0], ["Rh", "3g", 0.1632, 0, 0.5], ["Rh", "6k", 0.186, 0.705, 0.5], ["Si", "2c", "1/3", "2/3", 0]], "relaxed_in": "r²SCAN", "starting_structure": "a guess, made by putting other elements into another crystal's structure, and relaxing or resizing it with learned potentials"}, "ground_state": {"method": "r²SCAN", "program": "dft", "energy_above_hull_meV_per_atom": 0, "magnetic_order": "none"}, "notes_on_the_results": {"notes": ["The free electrons' plasma energy is 3.21 eV (1.6 across c and 5.1 along c). The plasmon is given for light polarised along c, where the crystal conducts best. That polarisation's ε₁ first rises through zero at 2.53 eV, but with an ε₂ of 8.3 that is too damped to count as a plasmon. The lowest zero that is sharp, or has little loss, is the plasmon at 12.80 eV.", "For light polarised along c, the ε₂ of the transitions between bands is already over 1 at 0.3 eV, the lowest energy that is looked at, so no onset is given. A clear window, in which it stays under 1 just above the plasmon, is looked for only where the plasmon lies under 5 eV.", "At 633 nm, by axis, ε is 0.67 + 18i across c and −11 + 13i along c. Depending on the polarisation, it reflects 52% across c and 67% along c, a contrast of 15 points.", "The absorption of a small sphere of it in water has no strong, clear peak between 0.5 and 5 eV, but rises to 42 μm² per μm³ by 5 eV. The sphere's plasmon needs ε₁ near −3.5 and a small ε₂.", "From 0.3 eV, the lowest energy that is looked at, to 2.53 eV, ε₁ is negative for one polarisation and positive for another. But to count as hyperbolic it has to be larger in size than ε₂ in both, and no such range is 0.05 eV wide. Within that stretch it comes nearest at 0.96 eV, where ε is 12 + 34i across c and −32 + 33i along c."]}, "run_times": {"this_property": ["r²SCAN single point with independent-particle optics (17 atoms, 325 k-points, 301 bands, k·p interpolation between the k-points): 4.9 min on 4 vCPUs (AMD EPYC)."]}}